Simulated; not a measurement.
{"formula": "Mg2NiPd", "space_group": "P4/mmm", "property": "relaxed structure and formation energy", "method": {"name": "r²SCAN", "program": "dft", "known_error": "On alloys and other crystals with few anions or none in our tests, it missed measured formation enthalpies by 0.05 eV per atom and volumes by 1.5% on average. Its competing phases and elements may have used any of our builds. Put on one zero, their energies agreed within 0.13 meV per atom in nine of ten, but about one magnetic run in fifty ended in another state."}, "notes": ["A learned potential took the relaxation's first steps, and DFT finished it. No distortion of lower symmetry was looked for, except any that an order of spins or orbitals brings, so the crystal may be unstable against one.", "The hull is built from a list of measured and predicted phases of these elements, in the same method. Most of those were relaxed by a learned potential and then loosely by DFT, which in a few left the potential's cell as it was.", "In our tests the cohesive energies of 22 transition metals missed by 0.4 eV per atom on average, and a compound carries its elements' errors in proportion.", "The states at the Fermi level are averaged over about 0.1 eV.", "The formation energy is relative to hcp Mg, ferromagnetic fcc Ni and fcc Pd (ferromagnetic in r²SCAN, unlike the real metal; the moments lower that metal by about 10 meV per Pd atom)."], "caution": "Some of these results are doubtful; see the notes after them.", "structure": {"cell": {"a": 4.222, "c": 3.308}, "sites": [["Mg", "2e", 0, 0.5, 0.5], ["Ni", "1a", 0, 0, 0], ["Pd", "1c", 0.5, 0.5, 0]], "relaxed_in": "r²SCAN", "before_relaxation": {"source": "a calculated one from the Alexandria database", "space_group": "P4/mmm", "cell": {"a": 4.328, "c": 3.249}, "sites": [["Mg", "2e", 0, 0.5, 0.5], ["Ni", "1a", 0, 0, 0], ["Pd", "1c", 0.5, 0.5, 0]]}}, "values": {"formation_energy_eV_per_atom": -0.388, "energy_above_hull_meV_per_atom": 52, "cohesive_energy_eV_per_atom": 3.43, "band_gap_eV": 0.0, "states_at_fermi_level_per_eV_per_atom": 0.29, "unenhanced_sommerfeld_coefficient_mJ_per_K2_per_mol_of_atoms": 0.68, "density_g_per_cm3": 6.02, "volume_Å3_per_atom": 14.74, "magnetic_order": "none", "dimensions_of_bonding": 3, "is_polar": false, "nearest_neighbours_Å": {"Mg–Ni": 2.68, "Mg–Pd": 2.68}, "neighbours": {"Mg": "4 Ni at 2.68 Å, 4 Pd at 2.68 Å and 4 Mg at 2.99 Å", "Ni": "8 Mg at 2.68 Å and 4 Pd at 2.99 Å", "Pd": "8 Mg at 2.68 Å and 4 Ni at 2.99 Å"}, "shortest_distances_of_other_pairs_Å": {"Ni–Ni": 3.31, "Pd–Pd": 3.31}, "lowest_mixture_of_other_formulas": [{"formula": "MgNi2", "space_group": "P6_3/mmc", "share_of_atoms": 0.375, "formation_energy_eV_per_atom": -0.167, "structure_is_from": "the Materials Project"}, {"formula": "Mg2Pd", "space_group": "Fd-3m", "share_of_atoms": 0.375, "formation_energy_eV_per_atom": -0.528, "structure_is_from": "the Materials Project"}, {"formula": "MgPd", "space_group": "Pm-3m", "share_of_atoms": 0.25, "formation_energy_eV_per_atom": -0.717, "structure_is_from": "the Materials Project"}], "energy_above_that_mixture_meV_per_atom": 52}, "notes_on_the_results": {"notes": ["Another structure of this formula, one built by analogy with a form of Mg₂PdPt, in space group Fm-3m, lies 5 meV per atom above the crystal, which counts as a tie, and has nearly the same volume.", "No lower state came from starting with parallel or opposed spins.", "Its electrons could fill whole bands, but these overlap the next by at least 1.87 eV."]}, "run_times": {"relaxation_and_ground_state": ["The learned potential PET-OMat, first guess at the structure, which DFT may not use (4 atoms): 8 s on 4 vCPUs (AMD EPYC).", "r²SCAN single point, 12 runs: from 5 s (4 atoms, 588 k-points, light settings) to 18 s (8 atoms, 252 k-points, spin-polarised, light settings) on 4 vCPUs (AMD EPYC), summing to 1.8 min.", "r²SCAN relaxation (4 atoms, 576 k-points, 8 steps): 10 s on 4 vCPUs (AMD EPYC).", "r²SCAN relaxation (4 atoms, 3,388 k-points, 6 steps): 9 s on 16 vCPUs (AMD EPYC).", "r²SCAN single point with band energies (4 atoms, 768 k-points, bands at 326 k-points): 11 s on 4 vCPUs (AMD EPYC).", "Together these used 12 vCPU-minutes."]}}